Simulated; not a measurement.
{"material": "amorphous La₀.₉Ga₀.₁O₁.₅ on SiGe", "family": "amorphous insulators on silicon, germanium and other cubic channels", "design": {"channel": "SiGe", "host": "La", "guest": "Ga", "share": 0.1, "nitrogen": 0}, "what": "one cell of amorphous La₀.₉Ga₀.₁O₁.₅", "formula": "Ga4La34O57", "method": "Quenched from the melt with the learned potential PET-MAD, which also gave the vibrations, and relaxed with its cell in r²SCAN (our DFT code). The gap with vibrations is from one snapshot, so its difference from the gap at rest is noisy. A gap is at Γ. It passes over one filled level for every 20 anions, and up to as many empty ones that are spread over fewer than ten atoms. The optical permittivity is from r²SCAN in VASP.", "check_against_measurements": {"summary": "This method failed its check, against internal photoemission from one group on 12 channels and photoemission from seven groups on silicon. Between channels, a change in the insulator's conduction edge over the channel's valence edge was 0.68 eV off (root mean square), where 0.5 was allowed and predicting no change gives 0.70. A change of insulator was 0.69 eV off for electrons, against 0.64, and 0.87 for holes, against 0.92. Without silica, both were about twice as far off as predicting no change. Against internal photoemission, the conduction edges of insulators other than silica lay 0.5 eV too low on silicon, on average, and 0.5 eV too high on germanium. Barriers for holes were 0.7 eV too high on average, and Al₂O₃'s and HfO₂'s on silicon 0.9 to 2.3 eV too high. Nine of the alloy channels weren't compared, SiGe among them. The channel's gap, which the barrier for electrons subtracts, is unchecked, as are the density, the permittivity and the bonds.", "properties": {}}, "caveats": ["By our own rule, a cell is partly crystallised if its cations' strongest Bragg peak is over half a perfect crystal's. Glassy ones have 0.15 to 0.4 of it, and some lie between.", "The hybrid's gaps of these glasses can miss those of real films by about 2 eV either way. Silica's is 9.9 eV against a measured 8.9 (Afanas'ev and Stesmans, 2000)."], "quench_ps": 13.8, "partly_crystallised": false, "density_g_cm3": 5.812, "optical_permittivity_zz": 4.01, "gap_ev": {"r2scan": 3.518, "hse06": 4.471, "dielectric_dependent_pbe0": 5.203, "dielectric_dependent_pbe0_with_vibrations": 5.167}, "cations": {"Ga": {"anions_around": 4.0, "median_bond_angstrom": 1.857}, "La": {"anions_around": 6.265, "median_bond_angstrom": 2.443}}, "largest_force_left_ev_angstrom": 0.051, "structure_from_learned_potential": {"lattice_angstrom": [[11.911, 0.0, 0.0], [0.0, 11.911, 0.0], [0.0, 0.0, 11.911]], "sites_fractional": [["O", 0.4791, 0.322, 0.0783], ["La", 0.3367, 0.4551, 0.0071], ["O", 0.7928, 0.8159, 0.1991], ["O", 0.1217, 0.0135, 0.4576], ["La", 0.5843, 0.4593, 0.4399], ["O", 0.0693, 0.2719, 0.6202], ["O", 0.1939, 0.2891, 0.1825], ["O", 0.3498, 0.2958, 0.6041], ["O", 0.2435, 0.0424, 0.221], ["O", 0.6142, 0.3029, 0.5623], ["O", 0.7283, 0.4222, 0.3126], ["O", 0.4432, 0.8547, 0.8936], ["O", 0.6589, 0.9904, 0.9718], ["La", 0.0884, 0.1384, 0.309], ["La", 0.2833, 0.9283, 0.0534], ["La", 0.5991, 0.9478, 0.252], ["O", 0.9503, 0.1806, 0.1606], ["La", 0.6106, 0.1796, 0.9993], ["O", 0.993, 0.1768, 0.8515], ["O", 0.7134, 0.0891, 0.1848], ["La", 0.0833, 0.6753, 0.8728], ["La", 0.8882, 0.2069, 0.702], ["La", 0.8432, 0.4129, 0.9504], ["La", 0.1008, 0.2206, 0.0127], ["O", 0.4677, 0.061, 0.3298], ["La", 0.0579, 0.9802, 0.8427], ["O", 0.2638, 0.0714, 0.8173], ["O", 0.3982, 0.0964, 0.0328], ["O", 0.9087, 0.7669, 0.419], ["O", 0.0295, 0.7068, 0.0664], ["La", 0.8312, 0.7128, 0.02], ["Ga", 0.9944, 0.3397, 0.4979], ["O", 0.0892, 0.4066, 0.3922], ["La", 0.6097, 0.4628, 0.1364], ["O", 0.7463, 0.2668, 0.828], ["O", 0.4906, 0.8486, 0.1244], ["La", 0.3275, 0.6806, 0.5266], ["La", 0.3023, 0.9435, 0.379], ["O", 0.422, 0.4712, 0.8025], ["O", 0.2659, 0.2906, 0.908], ["O", 0.4981, 0.1922, 0.834], ["O", 0.9167, 0.4564, 0.5692], ["La", 0.0104, 0.8826, 0.5571], ["La", 0.7974, 0.2465, 0.2656], ["O", 0.4053, 0.5508, 0.4178], ["O", 0.457, 0.74, 0.6612], ["La", 0.7919, 0.6147, 0.3092], ["La", 0.4779, 0.1724, 0.4981], ["La", 0.6089, 0.7824, 0.5251], ["O", 0.7234, 0.781, 0.6809], ["O", 0.897, 0.0122, 0.6955], ["La", 0.7496, 0.9222, 0.802], ["O", 0.7853, 0.5459, 0.0991], ["Ga", 0.8412, 0.8785, 0.3364], ["La", 0.5205, 0.6456, 0.838], ["O", 0.9599, 0.9594, 0.2759], ["La", 0.2442, 0.4077, 0.7336], ["O", 0.2613, 0.809, 0.211], ["La", 0.2853, 0.3871, 0.4275], ["La", 0.3356, 0.8994, 0.7424], ["O", 0.5957, 0.6066, 0.2715], ["O", 0.1966, 0.8373, 0.8861], ["La", 0.0904, 0.468, 0.1905], ["O", 0.2044, 0.5361, 0.8764], ["La", 0.0447, 0.5962, 0.493], ["La", 0.0738, 0.7766, 0.2428], ["Ga", 0.359, 0.1649, 0.8947], ["La", 0.4141, 0.6752, 0.2254], ["La", 0.816, 0.6043, 0.6828], ["O", 0.8952, 0.5916, 0.8697], ["O", 0.6631, 0.7654, 0.9245], ["O", 0.4668, 0.3165, 0.3573], ["O", 0.701, 0.616, 0.4984], ["La", 0.8854, 0.0072, 0.0966], ["O", 0.2162, 0.5244, 0.5727], ["O", 0.3732, 0.0132, 0.5704], ["La", 0.3715, 0.2001, 0.2096], ["O", 0.0836, 0.0173, 0.034], ["O", 0.6665, 0.5221, 0.7853], ["O", 0.7305, 0.3128, 0.0805], ["O", 0.1637, 0.7605, 0.4455], ["Ga", 0.5622, 0.8679, 0.9886], ["O", 0.9956, 0.6017, 0.2953], ["O", 0.7118, 0.9167, 0.412], ["O", 0.269, 0.5378, 0.1798], ["O", 0.4807, 0.5841, 0.0332], ["La", 0.573, 0.3504, 0.7449], ["O", 0.0141, 0.394, 0.0269], ["O", 0.9239, 0.2263, 0.4214], ["La", 0.2073, 0.1249, 0.6013], ["O", 0.2666, 0.189, 0.4136], ["O", 0.1508, 0.9369, 0.6725], ["O", 0.0001, 0.7036, 0.6609], ["O", 0.8928, 0.8894, 0.9216], ["O", 0.4462, 0.7994, 0.3962]]}, "structure_after_r2scan": {"lattice_angstrom": [[11.921, 0.035, 0.109], [0.035, 12.098, 0.153], [0.109, 0.153, 11.718]], "sites_fractional": [["O", 0.4826, 0.3241, 0.0665], ["La", 0.3369, 0.4539, 0.0087], ["O", 0.8032, 0.8103, 0.2031], ["O", 0.1282, 0.0232, 0.4598], ["La", 0.5797, 0.4597, 0.4415], ["O", 0.0624, 0.272, 0.6193], ["O", 0.1975, 0.2988, 0.17], ["O", 0.3464, 0.2999, 0.5972], ["O", 0.2421, 0.0495, 0.2194], ["O", 0.6104, 0.3016, 0.5604], ["O", 0.7289, 0.4213, 0.3168], ["O", 0.4484, 0.8598, 0.8931], ["O", 0.6603, 0.9887, 0.9717], ["La", 0.0897, 0.1498, 0.3133], ["La", 0.2867, 0.934, 0.0502], ["La", 0.6007, 0.9515, 0.2508], ["O", 0.9533, 0.1794, 0.1651], ["La", 0.6169, 0.1798, 0.9938], ["O", 0.9894, 0.1646, 0.8538], ["O", 0.7186, 0.0896, 0.1847], ["La", 0.087, 0.6736, 0.8698], ["La", 0.8868, 0.1974, 0.7022], ["La", 0.8378, 0.4157, 0.9455], ["La", 0.1007, 0.2206, 0.0094], ["O", 0.4693, 0.0654, 0.3249], ["La", 0.0592, 0.9754, 0.8449], ["O", 0.263, 0.0704, 0.8239], ["O", 0.4037, 0.0982, 0.0303], ["O", 0.8984, 0.7579, 0.4358], ["O", 0.0362, 0.6862, 0.068], ["La", 0.8347, 0.7079, 0.0243], ["Ga", 0.9885, 0.3436, 0.4968], ["O", 0.0825, 0.4037, 0.3828], ["La", 0.6075, 0.4593, 0.1403], ["O", 0.743, 0.2623, 0.8313], ["O", 0.491, 0.8512, 0.1296], ["La", 0.3213, 0.6822, 0.5269], ["La", 0.3035, 0.9482, 0.377], ["O", 0.4287, 0.4765, 0.7952], ["O", 0.27, 0.29, 0.9028], ["O", 0.5003, 0.1918, 0.825], ["O", 0.9135, 0.4608, 0.5669], ["La", 0.0171, 0.8832, 0.5519], ["La", 0.7968, 0.2466, 0.2673], ["O", 0.4041, 0.5568, 0.4172], ["O", 0.4462, 0.7385, 0.6642], ["La", 0.7906, 0.609, 0.3136], ["La", 0.4728, 0.1808, 0.4926], ["La", 0.603, 0.7763, 0.526], ["O", 0.7032, 0.7694, 0.6951], ["O", 0.8982, 0.0043, 0.6931], ["La", 0.7525, 0.9139, 0.8047], ["O", 0.7866, 0.54, 0.1013], ["Ga", 0.8396, 0.869, 0.3449], ["La", 0.5309, 0.6467, 0.8382], ["O", 0.9604, 0.9526, 0.2912], ["La", 0.2529, 0.4118, 0.7302], ["O", 0.261, 0.8118, 0.2082], ["La", 0.2813, 0.3984, 0.4085], ["La", 0.3383, 0.901, 0.7421], ["O", 0.5965, 0.6074, 0.2716], ["O", 0.1998, 0.8357, 0.8907], ["La", 0.0833, 0.479, 0.1756], ["O", 0.2054, 0.5327, 0.8776], ["La", 0.0416, 0.5975, 0.4926], ["La", 0.075, 0.7772, 0.2375], ["Ga", 0.3624, 0.1655, 0.8903], ["La", 0.4142, 0.6755, 0.2248], ["La", 0.817, 0.6073, 0.683], ["O", 0.8982, 0.5962, 0.87], ["O", 0.6638, 0.7627, 0.9374], ["O", 0.4688, 0.3269, 0.3428], ["O", 0.6921, 0.6102, 0.5069], ["La", 0.8909, 0.0063, 0.104], ["O", 0.2117, 0.524, 0.5648], ["O", 0.373, 0.022, 0.5706], ["La", 0.3717, 0.2031, 0.2027], ["O", 0.0828, 0.0127, 0.0389], ["O", 0.678, 0.5146, 0.8004], ["O", 0.7279, 0.3128, 0.0815], ["O", 0.1586, 0.765, 0.4418], ["Ga", 0.5634, 0.8684, 0.9911], ["O", 0.9943, 0.6056, 0.2951], ["O", 0.7068, 0.9108, 0.4138], ["O", 0.2687, 0.5345, 0.1913], ["O", 0.4782, 0.5827, 0.034], ["La", 0.5769, 0.3516, 0.7452], ["O", 0.0106, 0.3889, 0.0189], ["O", 0.9191, 0.2288, 0.4269], ["La", 0.2074, 0.1307, 0.6037], ["O", 0.2689, 0.2, 0.4075], ["O", 0.1546, 0.9335, 0.6718], ["O", 0.0028, 0.7042, 0.6626], ["O", 0.8954, 0.8836, 0.9272], ["O", 0.4426, 0.8008, 0.3994]]}, "run_times": ["r²SCAN and HSE06 on the channel's crystal in our DFT code (8 atoms): 40 s on 16 vCPUs (AMD EPYC).", "melt, quench and vibrations of the glass with PET-MAD, 6 runs (95 atoms): 1,772 to 2,278 s each on 4 vCPUs (AMD EPYC, Intel Xeon).", "r²SCAN relaxation of the glass in our DFT code, 6 runs (95 atoms): 140 to 1,035 s each on 16 vCPUs (AMD EPYC).", "levels of the glass in our DFT code, once with HSE06 and twice with dielectric-dependent PBE0, 6 runs (95 atoms): 300 to 562 s each on 16 vCPUs (AMD EPYC, Intel Xeon).", "melt and quench of the insulator on the channel with PET-MAD, 10 runs (209 atoms): 500 to 1,359 s each on 16 vCPUs (AMD EPYC, Intel Xeon).", "r²SCAN relaxation of the stack in our DFT code, 10 runs (209 atoms): 167 to 677 s each on 16 vCPUs (AMD EPYC, Intel Xeon)."]}